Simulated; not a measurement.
{"formula": "TiSi", "space_group": "Pnma", "property": "dilute substitutional solute", "of": {"solute": "Ca"}, "method": {"name": "r²SCAN supercell, relaxed in a fixed cell and corrected for its strain", "program": "dft", "known_error": "In pure non-magnetic metals, plain r²SCAN missed 22 measured heats of solution by 0.13 eV on average and up to 0.5, 32 changes of volume by 0.6 Å³ and up to 3.8, with transition metals' the worst, and 18 bindings with a vacancy by 0.07 eV and up to 0.2, and all three heats at saturation were 0.3 to 0.7 eV too high; no compound was checked."}, "notes": ["One atom of Ca took the place of one of Ti or Si in a supercell of 64 atoms that repeats every 10.0 Å, and the atoms were relaxed in the fixed cell. Each of two unlike sites was calculated.", "No site between the atoms was calculated. Each relaxation kept its starting symmetry, so a lower form with less would have been missed. Zero-point motion and the entropy of vibrations are left out."], "caution": "Some of these results are doubtful; see the notes after them.", "values": {"replaces": "Ti", "heat_of_solution_from_its_element_eV": 0.94, "chemical_potential_of_the_replaced_atom_for_that_heat_from_its_element_eV": -1.54, "heat_of_solution_at_saturation_eV": 2.11, "change_of_volume_Å3_per_solute_atom": 12.5}, "structure": {"cell": {"a": 6.508, "b": 3.631, "c": 4.99}, "sites": [["Ti", "4c", 0.1759, 0.25, 0.1284], ["Si", "4c", 0.044, 0.25, 0.6448]], "relaxed_in": "r²SCAN", "starting_structure": "a calculated one from the Materials Project"}, "ground_state": {"method": "r²SCAN", "program": "dft", "energy_above_hull_meV_per_atom": 0, "magnetic_order": "none"}, "notes_on_the_results": {"notes": ["Its heat of solution on Ti is 0.94 eV, counted from fcc Ca (space group Fm-3m). That is for the growth of the host that favours the solute most, with a chemical potential, counted from the element at 0 K, of −1.54 eV for Ti, in equilibrium with solid TiSi₂ from the Materials Project. It would be 4.51 eV on Si, in the growth that favours each. At saturation the heat on Ti is 2.11 eV, with chemical potentials, counted from the elements at 0 K, of −0.63 eV for Ca and −1.01 eV for Ti, in equilibrium with solid CaSi from the Materials Project. The higher that is, the less dissolves.", "Relaxing moves the nearest atoms: 7 Si by 0.08 Å outwards on average. By the cell's stress and the host's bulk modulus, each atom of Ca would swell the crystal by 12.5 Å³, or 85% of a mean atom's volume. For the fixed cell's strain, 0.05 eV has been taken off its energy there. For so large a misfit, larger cells changed the heats by up to 0.2 eV in our tests. No moment was put on the solute."]}, "run_times": {"this_property": ["Choice of a supercell: 2 s on 16 vCPUs (Intel Xeon).", "r²SCAN single point, 3 runs (8 atoms, 1,152 k-points): 18 to 19 s each on 4 vCPUs (AMD EPYC), summing to 55 s.", "r²SCAN single point, 4 runs (64 atoms): from 69 s (3×3×3 k-mesh, spin-polarised) to 5.1 min (144 k-points) on 16 vCPUs, summing to 11 min.", "r²SCAN relaxation in a fixed cell, 4 runs (64 atoms, 3×3×3 k-mesh): from 37 s (4 steps) to 88 s (7 steps) on 16 vCPUs (AMD EPYC), summing to 3.7 min.", "Together these used 3.9 vCPU-hours.", "Its runs, timed or not, include those on the perfect crystal, but not any shared ones behind its elements' energies and its competing phases."]}}